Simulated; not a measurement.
{"formula": "InN", "space_group": "F-43m", "property": "point defect", "of": {"defect": "O on N's site"}, "method": {"name": "HSE06 supercell at one k-point, with the atoms held where r²SCAN left them after a search in PBEsol, and corrected for its size", "program": "VASP 6.6.1, with our DFT code for the band gap and the permittivities, and pydefect 0.10.1 for the correction", "known_error": "Twenty donors' levels were 0.13 eV from measured ones on average, but the eight deeper than 0.1 eV were 0.3 off and the worst 1.2; those tests had no host whose gap r²SCAN closes."}, "notes": ["A shallow level's depth isn't the hybrid's own, since the model takes its mass and permittivity from the study in r²SCAN."], "caution": "Some of these results are doubtful; see the notes after them.", "values": {"host_band_gap_eV": 0.47, "stable_charges": [1, 0], "further_charges_may_be_stable": true, "transition_levels": [{"charges": "+1/0", "above_valence_band_eV": 0.47, "below_conduction_band_eV": 0.0, "kind": "shallow donor"}]}, "structure": {"cell": {"a": 4.999}, "sites": [["In", "4a", 0, 0, 0], ["N", "4c", 0.25, 0.25, 0.25]], "relaxed_in": "r²SCAN", "starting_structure": "a calculated one from the Open Quantum Materials Database"}, "ground_state": {"method": "r²SCAN", "program": "our DFT code", "energy_above_hull_meV_per_atom": 13, "magnetic_order": "none"}, "notes_on_the_results": {"notes": ["Charges from +1 to −1 were calculated, in a supercell of 54 atoms whose images lie 10.6 Å apart. There, at one mean-value k-point, away from Γ, VASP relaxed nine defect structures with PBEsol, and then, with r²SCAN, the best at each charge that the defect held. A relaxation stops, often at its first step in the second functional, once it is predicted to gain under 4 meV more in the first or 8 meV in the second, and that gain is counted. One that runs out of steps may have up to 50 meV left. The size correction (after Kumagai and Oba) uses a static permittivity of 12.7, from our DFT code's perturbation theory with r²SCAN. That functional gives this crystal next to no gap, so the permittivity is a rough one, from a coarse k-mesh that avoids the points of high symmetry, and with the response to a field in HSE06.", "VASP then ran HSE06 on two of the defect's structures and on the perfect cell, with the atoms held. Those are the states that were stable in r²SCAN or might become so, and the hybrid hasn't tested any other charge. The valence-band top is the perfect cell's highest level, moved by r²SCAN's step from its k-point to the true top, and the gap of 0.5 eV is HSE06's by our DFT code.", "As the Fermi level rises through the gap, the defect's charge goes from +1 to 0. (+1/0) is shallow: no deeper state of its electron was found, and a hydrogen-like model with a calculated band mass of 0.065 free-electron masses binds it by under 0.01 eV. No negative state was found to be stable in the gap.", "Counting from the valence-band top, the study from r²SCAN's energies, in the same gap, has (+1/0) shallow, under 0.01 eV from the conduction-band bottom by a hydrogen-like model.", "At a charge of +1, it has 4 In at 2.22 Å, where N had 4 In at 2.16 Å.", "In HSE06 some of the charge is in a band at a charge of 0, so that state is left out.", "At a charge of −1 the extra electrons spread widely from each of the search's usual starting structures that settled in PBEsol, whose conduction band lies too low. So three distorted starting structures were relaxed again at a k-point where that band lies 0.83 eV higher. None gave a settled structure with those electrons localised in the gap. A DX centre isn't ruled out.", "These further numbers aren't settled. A state at a charge of 0 isn't counted, since some of the charge is in a band. If it is counted, then by HSE06's own states, at +1 and 0, (+1/0) lies 1.33 eV inside the conduction band. The energy of so spread an electron depends on the cell. At its one k-point, the perfect crystal's lowest empty level lies 1.77 eV above the conduction-band bottom, and the electron gains up to 0.16 eV by exchange with itself.", "With so narrow a gap in r²SCAN the bands are far from parabolic, so the band mass is rough, and so is a shallow level's depth. Only the nearest neighbours are listed, so longer bonds may be left out.", "In r²SCAN the crystal's bands meet or nearly do, so its step to the valence-band top is rough.", "The remaining notes are on the crystal's structure and ground state.", "The crystal lies 13 meV per atom above another structure of this formula, a measured one (COD 1010169) in space group P6_3mc.", "The ground state's bands, in r²SCAN, touch or overlap only slightly, and that functional can close a real gap."]}, "run_times": {"this_property": ["Our DFT code, r²SCAN single point, 2 runs (2 atoms): 3 s (7×7×7 k-mesh) and 6 s (19×19×19 k-mesh) on 4 vCPUs (AMD EPYC).", "Our DFT code, HSE06 single point (2 atoms, 8×8×8 k-mesh): 4 s on 16 vCPUs (AMD EPYC).", "Our DFT code, HSE06 single point with band energies (2 atoms, 8×8×8 k-mesh, bands at 2 k-points): 9 s on 16 vCPUs (AMD EPYC).", "Our DFT code, r²SCAN single point with band energies (2 atoms, 8×8×8 k-mesh, bands at 4 k-points): 4 s on 4 vCPUs (AMD EPYC).", "Our DFT code, r²SCAN DFPT permittivity and Born charges with their ground state, stopped by an error (2 atoms, 6×6×6 k-mesh): 2 s on 16 vCPUs (AMD EPYC).", "Our DFT code, HSE06 DFPT permittivity and Born charges with their ground state (2 atoms, 6×6×6 k-mesh): 2.7 min on 16 vCPUs (Intel Xeon).", "Our DFT code, r²SCAN DFPT Γ-point phonons with their ground state (2 atoms, 6×6×6 k-mesh): 13 s on 4 vCPUs (AMD EPYC).", "pydefect, finite-size charge corrections, 9 runs: 2 to 3 s each on 4 vCPUs, summing to 19 s.", "Its runs, timed or not, include those on the perfect crystal, and the semilocal search for the defect's structures."]}}